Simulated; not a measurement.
{"formula": "CoGaSn", "space_group": "C2/m", "property": "magnetic moments under pressure", "method": {"name": "r²SCAN, from cells of slightly less and more volume with the shape and atoms relaxed, at 0 K", "program": "dft", "known_error": "In our tests of r²SCAN on three strongly magnetic metals, the net moment's fall with pressure was within 12% of the measured one in two of them, but three times too small in YFe₂, and in 29 crystals whose d ln m/d ln V was 1 or more, another meta-GGA found no magnetic order in half, and typically differed by a factor of two in the rest."}, "notes": ["The values leave out spin–orbit coupling.", "The remaining notes are on the crystal's structure and ground state.", "r²SCAN puts the magnetic metals Cr, Fe and Co too low in energy beside many of their compounds, so one that has been made can seem unstable, most of all where that element is among its competing phases. r²SCAN puts grey tin, the reference for Sn, about 0.1 eV per atom too far below white tin, the metal (against the real difference in Mehl et al., arXiv:2010.07168). So a metal's formation energy can be about 0.1 eV too high for each Sn atom, as our fit to measured intermetallics also finds, with a wide scatter. That changes its energy above the hull only where elemental Sn is a competing phase.", "r²SCAN can give a metal moments that are too large, or that the real one lacks, and can choose the wrong order."], "structure": {"cell": {"a": 9.15, "b": 3.324, "c": 7.317, "beta": 118.85}, "sites": [["Co", "4i", 0.1512, 0, 0.1923], ["Ga", "4i", 0.1607, 0, 0.551], ["Sn", "4i", 0.4131, 0, 0.1387]], "relaxed_in": "r²SCAN", "starting_structure": "a calculated one from the Alexandria database"}, "values": {"log_moment_slope_with_log_volume": 2.8, "hydrostatic_bulk_modulus_GPa": 97.5}, "ground_state": {"method": "r²SCAN", "program": "dft", "energy_above_hull_meV_per_atom": 159, "magnetic_order": "antiferromagnetic"}, "notes_on_the_results": {"notes": ["With 2% less and more volume (steps of 0.02 in ln V), and the shape and atoms relaxed, in the same magnetic order, the pressure changes by +2.06 and −1.84 GPa, which is a bulk modulus of 97.5 GPa. Each 1% of volume changes a by 0.17%, b by 0.45% and c by 0.36%, and the angles too.", "The integral of the spin density's size, which is 0.37 μB per atom, changes by −5.46% when squeezed and by +5.73% when stretched, so d ln m/d ln V is 2.80."]}, "run_times": {"this_property": ["r²SCAN relaxation in a fixed cell, 7 runs (12 atoms, 480 k-points, spin-polarised): from 29 s (2 steps) to 54 s (4 steps) on 16 vCPUs (AMD EPYC), summing to 4.9 min."]}}